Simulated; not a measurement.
{"formula": "Zn2(TeO3)F2", "space_group": "Pnma", "property": "large polarons", "method": {"name": "r²SCAN, by Fröhlich's model and Feynman's solution of it, from the band masses, the Born charges and the vibrations at Γ", "program": "dft", "known_error": "In our tests on six simple semiconductors and halides, the electrons' coupling lay within 20% of the value that follows from measurements in five (listed by Devreese, arXiv:cond-mat/0004497) and was half of it in CuCl (whose measured phonon we took from memory), and holes, edges of d or f bands and compounds of Pb, Bi or Po weren't tested."}, "notes": ["Spin–orbit coupling is left out. Where an edge is made of the levels of Te, other than s levels, it can change that carrier's mass severalfold, and the other values change with the mass.", "Masses are in electron masses, at the polar phonons' energy from each band edge, and α is the Fröhlich coupling. The model leaves out short-range forces, which can trap a carrier whatever its α.", "Here k is in the reciprocal vectors of the cell that is given.", "The remaining notes are on the crystal's structure and ground state.", "The gap in r²SCAN is typically 20 to 30% too narrow, by our tests."], "structure": {"cell": {"a": 7.452, "b": 10.166, "c": 5.246}, "sites": [["Zn", "8d", 0.0835, 0.0694, 0.2415], ["Te", "4c", 0.3003, 0.25, 0.6851], ["O", "4c", 0.1489, 0.25, 0.3896], ["O", "8d", 0.0413, 0.6166, 0.086], ["F", "8d", 0.162, 0.5421, 0.5701]], "relaxed_in": "r²SCAN", "starting_structure": "a guess, made by putting other elements into another crystal's structure, and relaxing or resizing it with learned potentials"}, "values": {"electron_frohlich_coupling": null, "electron_polaron_binding_meV": null, "electron_polaron_mass_m_e": null, "hole_frohlich_coupling": 8.49, "hole_polaron_binding_meV": null, "hole_polaron_mass_m_e": null, "mean_longitudinal_polar_phonon_meV": 51}, "ground_state": {"method": "r²SCAN", "program": "dft", "energy_above_hull_meV_per_atom": 0, "magnetic_order": "none"}, "notes_on_the_results": {"notes": ["ε∞ is 3.57 and ε₀ is 10.9, and 1/ε∞ − 1/ε₀, as a mean over directions, is 0.188. The longitudinal polar modes that screen most lie between 31 and 95 meV. One mean stands for them only roughly.", "Electrons, at the zone-boundary point k = (0, 0.5, 0.5): the conductivity mass is 1.3, and α uses ⟨√m⟩² = 1.9, over 2 bands. Summed over the polar modes, α is 4.35, and with a mean phonon of 51 meV the length √(ħ/2mω) is 6.3 Å. The polaron is bound by 237 meV, and its mass is 7.5. With the band's anisotropy, the coupling is taken to add to the polaron's mass as α = 5.68 would in a round band. The bands' mixing, which is left out, would make the polaron heavier. By direction and band, the masses run from about 0.83 to 23 or more, so one mass stands for them only roughly. The polaron's mass is unsure, since at so strong a coupling it rises steeply with any error in α, and the carrier may trap itself. None of these numbers for the electrons counts as a value, since in r²SCAN another valley at a point near k = (0, 0.02, 0.24), or a flat stretch of the band, lies within 0.05 eV of their edge, and the model leaves that out.", "Holes, at a point near k = (0, 0.35, 0.21): the conductivity mass is 4.7, and α uses ⟨√m⟩² = 7.2. Summed over the polar modes, α is 8.49, and with a mean phonon of 51 meV the length √(ħ/2mω) is 3.2 Å. The polaron is bound by 540 meV, and its mass is 630. With the band's anisotropy, the coupling is taken to add to the polaron's mass as α = 10.36 would in a round band. By direction and band, the masses run from about 3.4 to 34 or more, so one mass stands for them only roughly. The polaron's binding and mass count as no value, since so strongly coupled a carrier may well trap itself and hop, which a large polaron's model doesn't describe. At the zone-boundary point k = (0, 0.5, 0.5) the valence bands are within 0.03 eV of this edge, which a parabola with that conductivity mass wouldn't be, so the holes' values are rough."]}, "run_times": {"this_property": ["r²SCAN DFPT Γ-point phonons, permittivity and Born charges with their ground state (32 atoms, 45 k-points, further k-points of its own for the field's response): 3.2 min on 16 vCPUs (Intel Xeon).", "r²SCAN single point with band energies, 5 runs (32 atoms, 45 k-points): from 12 s (bands at 22 k-points) to 66 s (bands at 204 k-points) on 16 vCPUs (Intel Xeon), summing to 2.2 min.", "r²SCAN single point with band energies (32 atoms, 45 k-points, bands at 1 k-point): 20 s on 4 vCPUs (Intel Xeon).", "Together these used 89 vCPU-minutes."]}}